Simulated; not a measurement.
{"property": "formation energy and charge levels of a defect in a 2D semiconductor or insulator", "host": "monolayer MoTe₂ (2H)", "formula": "MoTe2", "defect": "an adatom of Co", "symbol": "Co_ad", "series": ["Adatoms on monolayer MoTe₂, with what is put in changing", "Monolayers with Co as an adatom, with the host changing"], "method": "Plane-wave PAW DFT in our DFT code, on a free-standing monolayer that repeats only in its plane, with no symmetry and no vibrations. r²SCAN+rVV10 made 120 rough relaxations in a cell of 36 sites at one k-point, from different sites, remade bonds, random moves and net spins, and from the lowest neutral shapes among 120 relaxations in the learned potential PET-MAD and in another. r²SCAN+rVV10 relaxed the lowest few at each charge in the main cell of 108 sites at Γ, and HSE06, which has no dispersion here, relaxed the lowest few of those, and each charge's shape at the next. r²SCAN+rVV10 also tried HSE06's lowest. rev-vdW-DF2 relaxed only r²SCAN+rVV10's lowest, or failing that HSE06's. Each of these three functionals has its own lattice, which is held. Forces were brought under 0.025 eV/Å. The charges from −2 to +2 were tried. The screened hybrid is a single point on HSE06's structure. It is r²SCAN with a share of exact exchange that follows the sheet's calculated screening, from 5% at short range to 100% at long range. Spin–orbit coupling is only in the values that name it, which are single points with any moment along the normal. Each listed charge's lowest state in the main cell was tested by our DFT code's search for lower electronic states. A charged cell is corrected to a lone defect by our own form of the dielectric-slab correction (after Komsa and others, Phys. Rev. X 4, 031044), with r²SCAN+rVV10's static polarisabilities and the far atoms' potentials.", "lab_check_and_known_error": "This kind missed its lab check for levels, sites and ionisation energies, and passed it for the type of doping. The levels were measured by tunnelling in Mo and W dichalcogenides on substrates, while these sheets are free, and are themselves uncertain by 0.1 to 0.35 eV. With spin–orbit shifts added, HSE06's one-electron levels missed 21 measured depths by 0.30 eV on average (14% of the gap, against a mark of 10%), mostly by being shallower, and ordered 87% of clearly different pairs rightly. Its charge transition levels missed 12 by 0.29 eV (15%), the screened hybrid's by 0.27 (14%), and both ordered only 55% rightly. HSE06 had the measured type of doping in 24 of 26 cases, and the site, shape or spin in 10 of 14, some of them measured on thicker crystals, and two hosts' ionisation energies missed by 3% on average. Before doubtful measurements were set aside those were 25 of 29, 10 of 15 and, for three hosts, 6%. No formation energy was checked against a measurement. In r²SCAN+rVV10, and mostly in Mo and W dichalcogenides, a cell about twice as large moved formation energies and levels by 0.02 eV on average (under 1% of the mean energy or gap), though a shallow carrier's can move by 0.2. In that functional VASP repeated 49 formation energies to 0.02 eV on average (0.7% of their mean size), and 99 levels to under 0.01 eV (0.3% of the gap). In 59 cases from across this kind, a search with three times the starts found an HSE06 state that was over 0.1 eV lower (4% of a typical gap) at 10 of 195 charges, by up to 0.85 eV, though at none in a Mo or W dichalcogenide.", "definitions": "A defect counts as named while its guests stay near their sites and no other atom leaves its own by most of a bond. Other defects of the same atoms, such as swaps, weren't searched in full. Charge transition levels are thermodynamic, between the lowest shapes and spins found at each charge, and include the weakly screened energy of charging a sheet in vacuum. Of the band gaps, only the screened hybrid's and G₀W₀'s have that energy too, so a level just beyond another method's edge (a negative depth) can be inside a free sheet's gap. The screened hybrid's depths can be a few tenths of an eV too large, as its gap is mostly wider than G₀W₀'s and lacks spin–orbit coupling. A substrate or a dielectric would narrow the gap, and make donors and acceptors shallower. A carrier spreads over the cell if its mean weight on the outer half of the atoms is over 60% of that on all. A charge that is only such a carrier isn't counted, and a method that doesn't hold a charge has no value for its levels. A defect that is positive at mid-gap acts as a donor, and one that is negative as an acceptor, while a neutral one may still be a deep trap. There two charges are given where a level lies within 0.1 eV, and a neutral defect's spread carrier counts as given up. The screening length is 2π times the in-plane polarisability. One-electron levels are Kohn–Sham eigenvalues above that method's valence band, aligned by the far atoms with no charge correction. They're among the ten bands on either side of the last filled one, less those that spread over the cell. Without spin or spin–orbit coupling each holds two electrons. HSE06's solid reservoirs have r²SCAN+rVV10's cells, which are scaled to its own minimum unless they hold layers, chains or molecules. In a limit that is rich in one of the host's elements, the monolayer sets the other's, and no further compound is considered. A method in which the monolayer is unstable against its elements has no such limits. Heights count from the bent sheet, and nearest atoms are in Å from the defect's middle, with z along the normal. Moments are Hirshfeld's. A small v is a vacancy.", "notes": ["The functionals differ over magnetic metals, and HSE06 suits them least, so formation energies from metallic Co are less sure, though the levels don't rest on that. In HSE06, r²SCAN+rVV10 and rev-vdW-DF2 that metal has 2.0, 1.7 and 1.6 μB, and a cohesion of 3.2, 4.9 and 5.2 eV an atom.", "In HSE06 and r²SCAN+rVV10 neutral Co_ad is metastable, since the same atoms are lower as another defect, which is described at the end. No barrier between them was calculated, and no other neutral value is of that form.", "Co_ad(0) is counted, in r²SCAN+rVV10 and the runs that start from it, with a net spin of 1 μB and another shape. There: One Co lies 0.94 Å beyond the sheet's outer plane of atoms, in line with a site of Mo along the normal, with 3 Te at 2.36 and 2.40 (×2) Å and 1 Mo at 2.64 Å.", "Co_ad(0) has another spin within 0.05 eV in HSE06, so its spin is undecided.", "Co_ad(0) has opposed moments in HSE06, which favours them, so it may be a broken-symmetry stand-in for the true spin state. Its largest moment is 2.0 μB there, and 1.3 in r²SCAN+rVV10.", "Co_ad(-1) is counted, in r²SCAN+rVV10 and the runs that start from it, with a net spin of 0 μB.", "Co_ad(-1) has another spin within 0.05 eV in HSE06, so its spin is undecided.", "Co_ad(-1) has opposed moments in HSE06, which favours them, so it may be a broken-symmetry stand-in for the true spin state. Its largest moment is 2.0 μB there, and 0.0 in r²SCAN+rVV10, where a search found a state only 4 meV lower, probably with moments.", "At the charge +2, HSE06 didn't hold a further hole at the defect.", "In HSE06 the level to the charge -2 lies well inside the conduction band, and isn't listed.", "In HSE06 and the screened hybrid the charge -1 is stable over less than 0.15 eV, which is within the method's error."], "host_values": {"lattice_constants_Å": {"HSE06": [3.512], "r²SCAN+rVV10": [3.54], "rev-vdW-DF2": [3.538]}, "bonds_in_HSE06_Å": {"Mo–Te": [2.7]}, "band_gap_eV": {"HSE06": 1.57, "screened hybrid": 1.9, "r²SCAN+rVV10": 1.17, "rev-vdW-DF2": 1.11, "r²SCAN+rVV10 with spin–orbit coupling": 1.04, "G₀W₀ from r²SCAN, on HSE06's structure": 1.67}, "valence_band_from_the_vacuum_eV": {"HSE06": -5.22, "screened hybrid": -5.4, "r²SCAN+rVV10": -5.08, "rev-vdW-DF2": -5.08, "r²SCAN+rVV10 with spin–orbit coupling": -4.95}, "static_screening_length_in_r²SCAN+rVV10_Å": 67.6, "carriers_trapped_by_the_perfect_sheet": {"about": "In the same cells and methods, the sheet with no defect was searched for a pair of holes or of electrons that traps itself, from joined atoms and broken bonds, and in HSE06 for a single carrier, from a few distortions. A positive depth means that they are lower trapped than in the band, and a negative one that the state is metastable. No barrier to trapping was calculated, and none of this was checked against a measurement.", "states": [{"carriers": "an electron", "structure_in_HSE06": "No bond is made or broken. The largest moment is 0.78 μB, on Mo.", "transition": "(0/-1)", "below_the_conduction_band_eV": {"HSE06": -0.06, "screened hybrid": 0.02}}, {"carriers": "two electrons", "structure_in_HSE06": "No bond is made or broken. The largest moment is 0.80 μB, on Mo.", "transition": "(0/-2)", "below_the_conduction_band_eV": {"HSE06": -0.33, "screened hybrid": -0.24}}]}, "formation_energy_eV_per_formula_unit": {"HSE06": -1.0, "r²SCAN+rVV10": -0.66, "rev-vdW-DF2": -0.53}}, "formation_energy_when_neutral_eV": {"caution": "Some of these results are doubtful; see the notes after them.", "from hcp Co": {"HSE06": 2.19, "r²SCAN+rVV10": 2.86, "rev-vdW-DF2": 2.8}, "notes_on_the_results": {"caution": ["At the charge 0, r²SCAN+rVV10 has another shape or spin than HSE06, and rev-vdW-DF2 starts from that. At the charge 0 the same atoms were 0.7 eV lower as another defect, in HSE06, which isn't counted."]}}, "energy_released_as_the_free_neutral_atom_joins_the_sheet_eV": {"HSE06": 1.05, "r²SCAN+rVV10": 2.03, "rev-vdW-DF2": 2.37}, "charge_with_the_Fermi_level_at_mid_gap": {"HSE06": "+1 or 0", "screened hybrid": "+1", "r²SCAN+rVV10": "+1 or 0", "rev-vdW-DF2": "0"}, "charges_stable_within_the_gap": {"HSE06": [1, 0, -1], "screened hybrid": [1, 0, -1]}, "charge_transition_levels": [{"transition": "(+1/0)", "caution": "Some of these results are doubtful; see the notes after them.", "from_the_vacuum_eV": {"HSE06": -4.36, "screened hybrid": -4.31, "r²SCAN+rVV10": -4.55, "rev-vdW-DF2": -4.98, "r²SCAN+rVV10 with spin–orbit coupling": -4.53}, "above_the_valence_band_eV": {"HSE06": 0.85, "screened hybrid": 1.08, "r²SCAN+rVV10": 0.53, "rev-vdW-DF2": 0.1, "r²SCAN+rVV10 with spin–orbit coupling": 0.41}, "below_the_conduction_band_eV": {"HSE06": 0.72, "screened hybrid": 0.82, "r²SCAN+rVV10": 0.65, "rev-vdW-DF2": 1.01, "r²SCAN+rVV10 with spin–orbit coupling": 0.62}, "notes_on_the_results": {"caution": ["At the charge 0, r²SCAN+rVV10 has another shape or spin than HSE06, and rev-vdW-DF2 starts from that. At the charge 0 the same atoms were 0.7 eV lower as another defect, in HSE06, which isn't counted."]}}, {"transition": "(0/-1)", "caution": "Some of these results are doubtful; see the notes after them.", "from_the_vacuum_eV": {"HSE06": -3.75, "screened hybrid": -3.68, "r²SCAN+rVV10": -3.8, "rev-vdW-DF2": -4.2, "r²SCAN+rVV10 with spin–orbit coupling": -3.78}, "above_the_valence_band_eV": {"HSE06": 1.47, "screened hybrid": 1.72, "r²SCAN+rVV10": 1.28, "rev-vdW-DF2": 0.88, "r²SCAN+rVV10 with spin–orbit coupling": 1.16}, "below_the_conduction_band_eV": {"HSE06": 0.1, "screened hybrid": 0.18, "r²SCAN+rVV10": -0.11, "rev-vdW-DF2": 0.22, "r²SCAN+rVV10 with spin–orbit coupling": -0.13}, "notes_on_the_results": {"caution": ["In HSE06 and the screened hybrid the perfect sheet's own level for trapped electrons is deeper than this one or within 0.2 eV of it, so in this step the defect holds them little better, if at all. At the charge 0, r²SCAN+rVV10 has another shape or spin than HSE06, and rev-vdW-DF2 starts from that. At the charge -1, r²SCAN+rVV10 has another shape or spin than HSE06, and rev-vdW-DF2 starts from that. At the charge 0 the same atoms were 0.7 eV lower as another defect, in HSE06, which isn't counted."]}}], "agreement_of_the_methods": "HSE06, r²SCAN+rVV10 and rev-vdW-DF2 agree on the sign of the formation energy from the elements, and span 0.67 eV, or 23% of the largest. HSE06, screened hybrid, r²SCAN+rVV10 and rev-vdW-DF2 disagree on its charge at mid-gap, though a level lies close to there. From the vacuum, the 4 functionals' (+1/0) levels span 0.67 eV, or 43% of HSE06's gap. From the vacuum, the 4 functionals' (0/-1) levels span 0.52 eV, or 33% of HSE06's gap.", "states": [{"charge": 1, "method": "HSE06", "net_spin_μB": 2, "structure": "One Co lies 1.37 Å beyond the sheet's outer plane of atoms, in line with a site of Mo along the normal, with 3 Te at 2.54 Å and 1 Mo at 3.11 Å.", "largest_moments_μB": ["Co 1.91", "Mo 0.25"], "Bader_charges_e": ["Co +0.43"], "one_electron_levels_in_the_gap_eV": {"HSE06": ["1.36: up, empty, 57% on Mo, 24% on Te, 19% on Co", "1.52: down, empty, 81% on Mo, 15% on Te"], "r²SCAN+rVV10 with spin–orbit coupling": ["0.89 (×3): empty"]}, "charge_correction_eV": 0.71, "nearest_atoms": ["Co 0.00 0.00 3.21", "Te 0.00 2.13 1.83", "Te 1.85 -1.07 1.83", "Te -1.85 -1.07 1.83", "Mo 0.00 0.00 0.10"], "next_states_found": [{"higher_by_eV": {"HSE06": 0.71}, "net_spin_μB": 4, "structure": "One Co lies 1.33 Å beyond the sheet's outer plane of atoms, in line with a site of Mo along the normal, with 3 Te at 2.54 Å and 1 Mo at 3.07 Å."}]}, {"charge": 0, "method": "HSE06", "net_spin_μB": 3, "structure": "One Co lies 1.30 Å beyond the sheet's outer plane of atoms, in line with a site of Mo along the normal, with 3 Te at 2.53 Å and 1 Mo at 3.02 Å.", "largest_moments_μB": ["Co 1.96", "Mo 0.98", "Mo 0.76", "Mo -0.54", "Mo -0.10", "Mo -0.10", "Mo -0.09"], "Bader_charges_e": ["Co +0.38"], "one_electron_levels_in_the_gap_eV": {"HSE06": ["0.55: up, filled, 68% on Mo, 28% on Te", "1.55: up, empty, 66% on Mo, 23% on Te, 10% on Co", "0.10: down, filled, 70% on Mo, 29% on Te"], "r²SCAN+rVV10 with spin–orbit coupling": ["0.15: filled", "0.40: filled"]}, "nearest_atoms": ["Co 0.00 0.00 3.14", "Te -1.81 -1.11 1.77", "Te 1.86 -1.09 1.83", "Te 0.01 2.21 1.91", "Mo 0.04 0.15 0.12"], "next_states_found": [{"higher_by_eV": {"HSE06": 0.01}, "net_spin_μB": 1, "structure": "One Co lies 1.25 Å beyond the sheet's outer plane of atoms, in line with a site of Mo along the normal, with 3 Te at 2.52 Å and 1 Mo at 2.96 Å. Its moments are opposed (a broken-symmetry state), so this isn't a true gap between multiplets."}, {"higher_by_eV": {"HSE06": 0.03}, "net_spin_μB": 3, "structure": "One Co lies 1.40 Å beyond the sheet's outer plane of atoms, in line with a site of Mo along the normal, with 3 Te at 2.55 Å and 1 Mo at 3.13 Å."}]}, {"charge": -1, "method": "HSE06", "net_spin_μB": 4, "structure": "One Co lies 1.24 Å beyond the sheet's outer plane of atoms, in line with a site of Mo along the normal, with 3 Te at 2.52 Å and 1 Mo at 2.97 Å.", "largest_moments_μB": ["Co 1.98", "Mo 1.46", "Mo 0.80", "Mo 0.79", "Mo -0.56", "Mo -0.56", "Mo -0.13"], "Bader_charges_e": ["Co +0.34"], "one_electron_levels_in_the_gap_eV": {"HSE06": ["0.58: up, filled, 69% on Mo, 26% on Te, 5% on Co", "0.66: up, filled, 67% on Mo, 32% on Te", "0.21: down, filled, 66% on Mo, 32% on Te"], "r²SCAN+rVV10 with spin–orbit coupling": ["0.12 (×2): filled", "0.18 (×2): filled", "0.30 (×2): filled", "0.45 (×4): filled"]}, "charge_correction_eV": 0.61, "nearest_atoms": ["Co 0.00 0.00 3.09", "Te -1.83 -1.05 1.72", "Te 1.94 -1.10 1.91", "Te 0.02 2.23 1.91", "Mo 0.19 0.11 0.13"], "next_states_found": [{"higher_by_eV": {"HSE06": 0.03}, "net_spin_μB": 2, "structure": "One Co lies 1.20 Å beyond the sheet's outer plane of atoms, in line with a site of Mo along the normal, with 3 Te at 2.51 Å and 1 Mo at 2.92 Å. Its moments are opposed (a broken-symmetry state), so this isn't a true gap between multiplets."}, {"higher_by_eV": {"HSE06": 0.97}, "net_spin_μB": 0, "structure": "One Co lies 0.90 Å beyond the sheet's outer plane of atoms, in line with a site of Mo along the normal, with 3 Te at 2.32 Å and 1 Mo at 2.63 Å."}]}], "lowest_neutral_shapes_of_the_search": [{"method": "r²SCAN+rVV10, roughly, in the small cell", "above_the_lowest_eV": 0.0, "net_spin_μB": 1, "structure": "One Co lies 0.93 Å beyond the sheet's outer plane of atoms, in line with a site of Mo along the normal, with 3 Te at 2.37 (×2) and 2.41 Å and 1 Mo at 2.65 Å."}, {"method": "r²SCAN+rVV10, roughly, in the small cell", "above_the_lowest_eV": 0.21, "net_spin_μB": 3, "structure": "One Co lies 1.24 Å beyond the sheet's outer plane of atoms, in line with a site of Mo along the normal, with 3 Te at 2.49 Å and 1 Mo at 2.97 Å."}, {"method": "r²SCAN+rVV10, roughly, in the small cell", "above_the_lowest_eV": 0.52, "net_spin_μB": 3, "structure": "One Co lies 1.70 Å beyond the sheet's outer plane of atoms, in a hollow, with 3 Te at 2.63 (×2) and 2.65 Å."}, {"method": "r²SCAN+rVV10, roughly, in the small cell", "above_the_lowest_eV": 1.2, "net_spin_μB": 5, "structure": "One Co lies 1.57 Å beyond the sheet's outer plane of atoms, in a hollow, with 3 Te at 2.59 Å."}], "the_same_neutral_atoms_as_another_defect": {"lower_by_eV": {"HSE06": 0.74, "r²SCAN+rVV10": 1.42}, "method": "HSE06", "net_spin_μB": 1, "structure": "One Co lies 0.41 Å from the sheet's middle plane, in a hollow, with 3 Mo at 2.35 and 2.37 (×2) Å and 6 Te at 2.53 (×3), 2.87 and 2.93 (×2) Å."}, "run_times": ["r²SCAN+rVV10 single point in our DFT code (36 atoms): 14 s on 4 vCPUs (AMD EPYC).", "r²SCAN+rVV10 rough relaxations of the search, up to eight in turn, in our DFT code, 21 runs (37 atoms): 34 to 11,815 s each on 4 vCPUs (AMD EPYC, Intel Xeon).", "relaxations with a learned potential, and not DFT (37 atoms): 7 s on one shared H100.", "relaxations with the learned potential PET-MAD, and not DFT (37 atoms): 75 s on 16 vCPUs (AMD EPYC).", "r²SCAN+rVV10 single point in our DFT code, 6 runs (108 to 109 atoms): 46 to 948 s each on 16 vCPUs (AMD EPYC, Intel Xeon).", "r²SCAN+rVV10 relaxation in our DFT code, 22 runs (109 atoms): 87 to 1,225 s each on 16 vCPUs (AMD EPYC, Intel Xeon).", "HSE06 single point in our DFT code (108 atoms): 14 s on one H100.", "HSE06 relaxation in our DFT code, 15 runs (109 atoms): 13 to 42 s each on one H200.", "HSE06 relaxation in our DFT code, 2 runs (109 atoms): 59 to 65 s each on one H100.", "r²SCAN+rVV10 search for a lower electronic state in our DFT code, 4 runs (109 atoms): 561 to 7,770 s each on 16 vCPUs (AMD EPYC, Intel Xeon).", "HSE06 search for a lower electronic state in our DFT code, 4 runs (109 atoms): 71 to 181 s each on one H200.", "screened hybrid single point in our DFT code (108 atoms): 43 s on one H200.", "screened hybrid single point with a search for a lower electronic state in our DFT code, 2 runs (109 atoms): 216 to 220 s each on one H200.", "rev-vdW-DF2 single point in our DFT code (108 atoms): 26 s on 16 vCPUs (AMD EPYC).", "rev-vdW-DF2 relaxation with a search for a lower electronic state in our DFT code, 4 runs (109 atoms): 101 to 1,203 s each on 16 vCPUs (AMD EPYC, Intel Xeon).", "r²SCAN+rVV10 spin–orbit single point in our DFT code (108 atoms): 17 s on one H100.", "r²SCAN+rVV10 spin–orbit single point with a search for a lower electronic state in our DFT code, 2 runs (109 atoms): 28 to 60 s each on one H200.", "screened hybrid single point with a search for a lower electronic state in our DFT code, in which at least one calculation stopped for want of memory (109 atoms): 4,901 s on 16 vCPUs (Intel Xeon).", "screened hybrid single point with a search for a lower electronic state in our DFT code (109 atoms): 12,038 s on 60 vCPUs (Intel Xeon).", "r²SCAN+rVV10 spin–orbit single point with a search for a lower electronic state in our DFT code, in which at least one calculation stopped for want of memory (109 atoms): 1,610 s on 32 vCPUs (Intel Xeon).", "r²SCAN+rVV10 spin–orbit single point with a search for a lower electronic state in our DFT code (109 atoms): 8,577 s on 60 vCPUs (Intel Xeon).", "r²SCAN+rVV10 search for a lower electronic state in our DFT code, in which at least one calculation stopped for want of memory (109 atoms): 532 s on 16 vCPUs (Intel Xeon).", "r²SCAN+rVV10 search for a lower electronic state in our DFT code (109 atoms): 49 s on one H200.", "HSE06 search for a lower electronic state in our DFT code (109 atoms): 229 s on one H100.", "screened hybrid single point with a search for a lower electronic state in our DFT code (109 atoms): 290 s on one H100.", "r²SCAN+rVV10 spin–orbit single point with a search for a lower electronic state in our DFT code (109 atoms): 98 s on one H100."]}